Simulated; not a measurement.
{"formula": "WFeCo2", "space_group": "P4/mmm", "property": "magnetocrystalline anisotropy and orbital moments", "method": {"name": "r²SCAN with spin–orbit coupling, in the projected form, by second variation, summed by tetrahedra", "program": "dft", "known_error": "On 20 ferromagnetic metals in our tests, given their measured structures and orders, it had the measured easy direction for 16 and the anisotropy constant within a factor of two for 10, but another order can reverse its sign. r²SCAN has no unique form for spins that can tilt. On 60 random magnets with small cells, in the DFT code but with smearing, older PAW data and coarser k-meshes, the spin–orbit part in its multicollinear form, which we trust less, differed from the projected form's by a median of 21%, and had the other sign for 6. In the projected form, second variation came within 10% of self-consistent runs for 56 of the 58 of those that had both."}, "notes": ["With so heavy an element, second variation can be a third off a self-consistent result.", "The anisotropy is for 0 K, and includes the dipolar energy. We haven't tested the orbital moments against measurements.", "The remaining notes are on the crystal's structure and ground state.", "r²SCAN puts the magnetic metals Cr, Fe and Co too low in energy beside many of their compounds, so one that has been made can seem unstable, most of all where that element is among its competing phases.", "r²SCAN can give a metal moments that are too large, or that the real one lacks, and can choose the wrong order."], "structure": {"cell": {"a": 3.624, "c": 3.535}, "sites": [["W", "1a", 0, 0, 0], ["Fe", "1c", 0.5, 0.5, 0], ["Co", "2e", 0, 0.5, 0.5]], "relaxed_in": "r²SCAN", "starting_structure": "a calculated one from the Alexandria database"}, "values": {"anisotropy_constant_MJ_per_m3": -0.96, "anisotropy_energy_meV_per_magnetic_atom": -0.28, "easy_plane_at_right_angles_to": "c", "direction_is_clear_of_the_k_point_error": true, "field_that_turns_it_out_of_the_plane_T": 5.0, "spin_magnetisation_T": 0.49, "orbital_moments_μB": {"spins along c": {"W": -0.003, "Fe": 0.071, "Co": 0.003}, "spins along a": {"W": 0.0, "Fe": 0.047, "Co": -0.001}}}, "ground_state": {"method": "r²SCAN", "program": "dft", "energy_above_hull_meV_per_atom": 296, "magnetic_order": "ferromagnetic"}, "notes_on_the_results": {"notes": ["Spin–orbit coupling is added to the collinear state by second variation. In r²SCAN the spin moments within atomic spheres are W −0.40, Fe 2.20, Co 0.24 μB. The magnetic atoms are taken to be those of Fe.", "The spins lie in the plane at right angles to c. Along c they cost 0.280 meV per magnetic atom more, so K = −0.96 MJ/m³, to within about 0.06 from the k-points and how they are summed.", "In meV per magnetic atom, the energy along a less that along c is made of −0.318 from spin–orbit coupling in second variation with smearing, +0.014 from removing the smearing and +0.024 from the dipolar fields between the atoms (without a sample's shape). Half the change in each element's spin–orbit energy is W −0.429, Fe +0.156, Co +0.027. That splits what two elements cause together equally between them, and would add up to the first part if second order were exact.", "Orbital moments are means over a site's atoms, projected on orthogonalised (Löwdin) atomic orbitals, in second variation, and positive where parallel to the atom's spin.", "As a magnet it has no easy axis, and so no magnetic hardness.", "The dipolar part is summed over the spin density of the run without spin–orbit coupling. It leaves out each atom's field on itself, taking an atom to be all the points that lie nearest to it. With touching spheres as the atoms, it would be +0.025 meV per magnetic atom, in place of +0.024.", "In its projected form, r²SCAN sees the spin density only along the direction that is being tested, so a tilt of the spins away from that direction has no exchange field.", "The finest k-mesh has 23,328 points. The directions' energies are summed on it by tetrahedra, which have no smearing but converge more slowly with the k-mesh. The density, the spin and orbital moments and the elements' shares have a Gaussian smearing of 0.1 eV. The PAW data and the cutoff, of 561 eV, are the defaults of the DFT code."]}, "run_times": {"this_property": ["r²SCAN single point (4 atoms, 864 k-points, spin-polarised): 17 s on 4 vCPUs (Intel Xeon).", "NumPy and SciPy, dipolar sum over the spin density: 3 s on 4 vCPUs (Intel Xeon).", "r²SCAN single point with force-theorem magnetic anisotropy, continued from the converged state, 2 runs (4 atoms, 864 k-points, spin-polarised): 2.8 min (6,912-point k-mesh for the non-self-consistent bands) and 5.6 min (23,328-point k-mesh for the non-self-consistent bands) on 4 vCPUs (Intel Xeon).", "Together these used 35 vCPU-minutes."]}}